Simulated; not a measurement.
{"formula": "SrPt5As2", "space_group": "Immm", "property": "optical response and colour of a metal", "method": {"name": "r²SCAN", "program": "dft", "known_error": "In our tests on 21 metals, its reflectance near 633 nm missed the measured one by 4 percentage points in the median, but by 19 to 28 in copper, TiN and AuAl₂, and in an earlier test by 38 in VN."}, "notes": ["The spectrum is that of independent particles, without local fields or spin–orbit coupling. The free electrons' damping isn't calculated, but taken as 0.1 eV. The transitions between bands are smeared by 0.1 eV, and their lifetimes, which would smooth peaks and dips, are left out.", "A reflectance is a flat surface's at normal incidence, and the colour is that of its mirror reflection in daylight. They and ε are means over polarisations. The film is free-standing and has that mean ε, and the sunlight is AM1.5G. The sphere is far smaller than the wavelength, and a value for a range is a mean over photon energy.", "The lowest plasmon is taken as the first energy at which ε₁ rises through zero with an ε₂ under 2, or under 5 if that zero is sharp. The strongest peak of energy loss can lie far higher. Over 8 eV ε₁ often grazes zero, so the plasmon can be many eV wide, and another zero could have counted. Its energy hasn't been tested against measurement."], "values": {"unscreened_plasma_energy_of_free_electrons_eV": 3.11, "least_unscreened_plasma_energy_over_polarisations_eV": 2.92, "polarisation_of_plasmon_and_onset": "along c", "lowest_plasmon_eV": 13.72, "interband_onset_eV": null, "reflectance_percent": {"450 nm": 45, "550 nm": 49, "633 nm": 49, "650 nm": 50}, "permittivity_at_633_nm": {"ε1": 0.73, "ε2": 16}, "interband_ε2": {"0.5 eV": 66, "0.75 eV": 42, "1 eV": 27, "1.25 eV": 23, "1.5 eV": 19, "2 eV": 15, "3 eV": 10, "5 eV": 6.8}, "colour_CIELAB": {"L*": 75, "a*": -1, "b*": 4, "C*": 4}, "sunlight_absorbed_by_an_opaque_piece_percent": 46, "daylight_through_a_10_nm_film_percent": 29, "width_of_hyperbolic_range_eV": 0.0, "absorption_of_a_small_sphere_in_water_um2_per_um3": {"400 to 700 nm": 18, "700 to 1350 nm": 6.6}, "mean_interband_ε2_from_800_to_2500_nm": 33}, "structure": {"cell": {"a": 4.171, "b": 7.137, "c": 9.736}, "sites": [["Sr", "2a", 0, 0, 0], ["Pt", "2d", 0.5, 0, 0.5], ["Pt", "8l", 0, 0.1976, 0.3549], ["As", "4j", 0.5, 0, 0.2502]], "relaxed_in": "r²SCAN", "starting_structure": "a calculated one from the Alexandria database"}, "ground_state": {"method": "r²SCAN", "program": "dft", "energy_above_hull_meV_per_atom": 118, "magnetic_order": "none"}, "notes_on_the_results": {"notes": ["The free electrons' plasma energy is 3.11 eV (2.9 along a, 2.9 along b and 3.4 along c). The plasmon is given for light polarised along c, where the crystal conducts best. That polarisation's ε₁ first rises through zero at 3.30 eV, but with an ε₂ of 7.5 that is too damped to count as a plasmon. The lowest zero that is sharp, or has little loss, is the plasmon at 13.72 eV.", "For light polarised along c, the ε₂ of the transitions between bands is already over 1 at 0.3 eV, the lowest energy that is looked at, so no onset is given. A clear window, in which it stays under 1 just above the plasmon, is looked for only where the plasmon lies under 5 eV.", "At 633 nm, by axis, ε is 3.2 + 14i along a, 2.5 + 19i along b and −3.5 + 14i along c. Depending on the polarisation, it reflects 44% along a, 51% along b and 53% along c, a contrast of 10 points by the unrounded values.", "The absorption of a small sphere of it in water has no strong, clear peak between 0.5 and 5 eV, but rises to 51 μm² per μm³ by 5 eV. The sphere's plasmon needs ε₁ near −3.5 and a small ε₂.", "From 1.26 eV to 3.29 eV, ε₁ is negative for one polarisation and positive for another, and that is the widest of several such stretches. But to count as hyperbolic it has to be larger in size than ε₂ in both, and no such range is 0.05 eV wide. Within that stretch it comes nearest at 1.97 eV, where ε is 3.3 + 14i along a, 2.5 + 19i along b and −3.3 + 14i along c."]}, "run_times": {"this_property": ["r²SCAN single point with independent-particle optics (8 atoms, 432 k-points, 216-point k-mesh for the optics, 139 bands, k·p interpolation between the k-points): 2.0 min on 4 vCPUs (Intel Xeon)."]}}